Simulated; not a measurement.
{"formula": "Ca10Ge16B6O51", "space_group": "Pba2", "property": "a calculation that gave no result", "of": "the gap and the moments in HISS, a hybrid with two range separations", "method": {"name": "a middle-range hybrid, starting from the crystal as relaxed in r²SCAN", "program": "The DFT code for the ground state", "in_general": "HISS has exact exchange only at middle range (Lucero et al., 2012). Spin–orbit coupling and zero-point motion are left out. Allowing for those, in our tests it usually beat HSE06 in main-group semiconductors above 1.5 eV (tetrahedral ones mostly within 0.3), copper and silver halides, and wide-gap ionic crystals, though there it stays too narrow. Narrower gaps were too wide, and transition-metal oxides' by up to 3 eV. The DFT code gives the levels and the moments, and our own scripts find the band edges among them."}, "notes": ["Its times may leave out other runs that it had begun."], "structure": {"cell": {"a": 15.12, "b": 26.385, "c": 4.721}, "sites": [["Ca", "4c", 0.0071, 0.0991, 0], ["Ca", "4c", 0.1159, 0.7957, 0.0122], ["Ca", "4c", 0.1384, 0.6462, 0.9993], ["Ca", "4c", 0.1466, 0.2234, 0.0136], ["Ca", "4c", 0.2451, 0.9244, 0.0307], ["Ge", "4c", 0.0091, 0.7155, 0.5129], ["Ge", "4c", 0.0412, 0.4224, 0.5204], ["Ge", "4c", 0.0808, 0.3461, 0.0206], ["Ge", "4c", 0.1073, 0.9941, 0.5119], ["Ge", "4c", 0.1468, 0.5252, 0.5167], ["Ge", "4c", 0.1887, 0.1296, 0.5192], ["Ge", "4c", 0.2154, 0.0493, 0.019], ["Ge", "4c", 0.215, 0.3231, 0.5248], ["B", "4c", 0.0197, 0.1781, 0.4808], ["B", "4c", 0.1236, 0.8811, 0.4903], ["B", "4c", 0.2006, 0.7228, 0.5509], ["O", "2a", 0, 0, 0.6757], ["O", "4c", 0.0022, 0.3822, 0.7898], ["O", "4c", 0.0058, 0.2283, 0.3249], ["O", "4c", 0.0173, 0.6681, 0.2546], ["O", "4c", 0.0251, 0.1812, 0.7741], ["O", "4c", 0.0499, 0.854, 0.3614], ["O", "4c", 0.0566, 0.5559, 0.3547], ["O", "4c", 0.0677, 0.2888, 0.7874], ["O", "4c", 0.103, 0.1583, 0.3313], ["O", "4c", 0.1065, 0.4699, 0.6842], ["O", "4c", 0.1114, 0.4008, 0.2497], ["O", "4c", 0.1109, 0.7183, 0.6966], ["O", "4c", 0.1117, 0.0411, 0.2482], ["O", "4c", 0.1162, 0.9348, 0.3444], ["O", "4c", 0.1289, 0.8821, 0.7835], ["O", "4c", 0.1449, 0.0914, 0.7883], ["O", "4c", 0.1471, 0.3015, 0.2518], ["O", "4c", 0.1767, 0.3638, 0.7899], ["O", "4c", 0.1845, 0.9938, 0.7897], ["O", "4c", 0.187, 0.5652, 0.7856], ["O", "4c", 0.2006, 0.7225, 0.2592], ["O", "4c", 0.2034, 0.8575, 0.3413], ["O", "4c", 0.2208, 0.5045, 0.2513], ["O", "4c", 0.239, 0.7698, 0.6969], ["O", "4c", 0.2455, 0.6034, 0.2514], ["O", "4c", 0.2477, 0.1783, 0.6942]], "relaxed_in": "r²SCAN", "starting_structure": "a measured one from the Crystallography Open Database"}, "notes_on_the_results": {"notes": ["For this cell, the quick way to the hybrid's levels needs more memory than its run had here, and the other way might outlast the hours that it's given."]}, "run_times": {"this_calculation": ["The DFT code, check of an input that wasn't run, unfinished: 12 s on 32 vCPUs (AMD EPYC)."]}}